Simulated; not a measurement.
{"formula": "Ba4Ir3O10", "space_group": "Cmce", "property": "pair of antisites", "of": {"defect": "Ba and Ir on each other's sites", "ends_as": "another defect, in which an exchanged atom lies far from the site that it was given", "charge": 0}, "method": {"name": "r²SCAN supercell, relaxed in a fixed cell", "program": "dft", "known_error": "It wasn't checked against measurement; in seven tests a larger cell changed it by up to 0.34 eV, and may change it by more where the two atoms aren't neighbours or leave their sites."}, "notes": ["Two nearby atoms of unlike elements, from among Ba and Ir, were exchanged in a ferromagnetic supercell of 102 atoms that repeats every 10.9 Å, and all atoms were relaxed in the fixed cell.", "An element's sites are numbered in the order in which the structure lists them.", "The values leave out spin–orbit coupling.", "The remaining notes are on the crystal's structure and ground state.", "Without a U, r²SCAN can turn an insulating oxide or halide with moments into a metal.", "r²SCAN can give a metal moments that are too large, or that the real one lacks, and can choose the wrong order."], "caution": "Some of these results are doubtful; see the notes after them.", "values": {"energy_to_exchange_two_nearby_atoms_eV": 5.52}, "structure": {"cell": {"a": 5.775, "b": 13.263, "c": 13.263}, "sites": [["Ba", "8f", 0, 0.0392, 0.3606], ["Ba", "8f", 0, 0.2425, 0.1197], ["Ir", "4a", 0, 0, 0], ["Ir", "8f", 0, 0.121, 0.8514], ["O", "8e", 0.25, 0.3925, 0.25], ["O", "8f", 0, 0.0393, 0.1484], ["O", "8f", 0, 0.2309, 0.339], ["O", "16g", 0.2292, 0.1125, 0.9671]], "relaxed_in": "r²SCAN", "starting_structure": "a measured one from the Crystallography Open Database"}, "ground_state": {"method": "r²SCAN", "program": "dft", "energy_above_hull_meV_per_atom": 0, "magnetic_order": "ferromagnetic", "kind_of_order_is_decided_in_this_method": false}, "notes_on_the_results": {"notes": ["The cheapest pair that stays exchanged is Ba2–Ir2 (3.43 Å), whose exchange takes 5.52 eV.", "The exchanged Ir ends 1.4 Å and the exchanged Ba ends 1.8 Å from the site that it was given, so the energy is that of what the swap turns into, and not of a plain pair of antisites. The distances that shorten by 0.4 Å or more, to under 3.6 Å, are 1 Ba–Ba from 3.91 to 3.46 Å, 1 Ba–Ba from 4.51 to 3.51 Å, 1 Ba–Ir from 3.96 to 3.06 Å, 2 Ba–O from 2.93 to 2.51 Å, 1 Ir–O from 2.94 to 1.92 Å, 1 Ir–O from 2.72 to 2.00 Å and 14 more, which may include new bonds. Besides, 1 Ir, 1 Ba and 2 O move by 0.7 to 1.8 Å.", "The exchanged atoms' moments: Ir +0.7 μB, against +0.2 on its own site. Each is counted in a sphere whose size follows the atom's shortest bond, so part of a change can come from that. It changes the crystal's net moment by +1.99 μB.", "Relaxed again without the swap, the supercell stays 0.10 eV above the undistorted crystal, so the swap is set against the undistorted one, with only 0.05 eV taken off for that. A learned potential (PET-OMat) finds the crystal itself ready to distort, which may be its own error, so DFT started from the undistorted crystal. Other minima weren't looked for, and one may be lower. Also relaxed: Ba2–Ir2 (3.57 Å), 1.64 eV higher; Ba1–Ir2 (3.59 Å), 1.69 eV higher; Ba2–Ir1 (3.59 Å), 1.98 eV higher; Ba1–Ir1 (4.81 Å), 2.65 eV higher. Part of that comparison is only on the relaxation's coarser k-points. Ba1–Ir1 (3.47 Å), Ba1–Ir2 (3.52 Å) and Ba2–Ir2 (3.91 Å) don't count, since on relaxing one of the two atoms goes back to its own site.", "The remaining notes are on the crystal's structure and ground state.", "The magnetic order is undecided, since the lowest states are too close to rank with confidence.", "Spin–orbit coupling takes the ground state's density of states at the Fermi level from 0.07 to 0.32 per eV per atom.", "Spin–orbit coupling takes the ground state's largest spin moment from 0.21 to 0.11 μB."]}, "run_times": {"this_property": ["The learned potential PET-OMat, relaxations of a supercell with an antisite pair, 2 runs (102 atoms): 42 s (1 defect position) and 71 s (7 defect positions) on 16 vCPUs (Intel Xeon).", "r²SCAN relaxation in a fixed cell, 5 runs (102 atoms, 8 k-points, spin-polarised): from 3.4 min (8 steps) to 13 min (31 steps) on 16 vCPUs (AMD EPYC), summing to 41 min.", "r²SCAN relaxation in a fixed cell, 6 runs (102 atoms, 8 k-points, spin-polarised): from 11 s (9 steps) to 27 s (33 steps) on one H100 GPU, summing to 1.9 min.", "r²SCAN single point, 16 runs (spin-polarised): from 54 s (34 atoms, 24 k-points) to 17 min (102 atoms, 8 k-points) on 4 vCPUs, summing to 90 min.", "r²SCAN single point, 7 runs (102 atoms, spin-polarised): from 78 s (8 k-points) to 6.2 min (32 k-points) on 16 vCPUs, summing to 18 min.", "r²SCAN single point, 5 runs (102 atoms, spin-polarised): from 5 s (8 k-points) to 14 s (32 k-points) on one H100 GPU, summing to 43 s.", "Together these used 22 vCPU-hours and 2.6 min of an H100.", "Its runs, timed or not, include those on the perfect crystal."]}}